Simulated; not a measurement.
{"formula": "Ta3Pd7Au2", "space_group": "I4/mmm", "property": "relaxed structure and formation energy", "method": {"name": "r²SCAN", "program": "our DFT code", "known_error": "On alloys and other crystals with few anions or none in our tests, it missed measured formation enthalpies by 0.05 eV per atom and volumes by 1.5% on average. Its competing phases and elements may have used any of our builds. Put on one zero, their energies agreed within 0.13 meV per atom in nine of ten, but about one magnetic run in fifty ended in another state."}, "notes": ["A learned potential took the relaxation's first steps, and DFT finished it. No distortion of lower symmetry was looked for, except any that an order of spins or orbitals brings, so the crystal may be unstable against one.", "The values with spin–orbit coupling rest on a further run, with no atom moved. All the others leave it out. In our tests on six compounds, our DFT code and VASP differed by 0.01 eV per atom on average in the coupling's effect on the formation energy.", "The hull is built from a list of measured and predicted phases of these elements, in the same method. Most of those were relaxed by a learned potential and then loosely by DFT, which in a few left the potential's cell as it was.", "In our tests the cohesive energies of 22 transition metals missed by 0.4 eV per atom on average, and a compound carries its elements' errors in proportion.", "The states at the Fermi level are averaged over about 0.1 eV.", "A label such as Ta1 counts that element's sites, in the structure's order.", "The formation energy is relative to bcc Ta, fcc Pd (ferromagnetic in r²SCAN, unlike the real metal; the moments lower that metal by about 10 meV per Pd atom) and fcc Au.", "Our list of phases has no other structure of this formula, so none was compared."], "structure": {"cell": {"a": 3.938, "c": 24.121}, "sites": [["Ta", "2a", 0, 0, 0], ["Ta", "4e", 0, 0, 0.3344], ["Pd", "2b", 0, 0, 0.5], ["Pd", "4d", 0, 0.5, 0.25], ["Pd", "8g", 0, 0.5, 0.082], ["Au", "4e", 0, 0, 0.1662]], "relaxed_in": "r²SCAN", "before_relaxation": {"source": "a calculated one, made by putting other elements into a structure from the Materials Project or the Crystallography Open Database and relaxing it with the learned potential PET-OMat", "space_group": "I4/mmm", "cell": {"a": 3.965, "c": 24.347}, "sites": [["Ta", "2a", 0, 0, 0], ["Ta", "4e", 0, 0, 0.3343], ["Pd", "2b", 0, 0, 0.5], ["Pd", "4d", 0, 0.5, 0.25], ["Pd", "8g", 0, 0.5, 0.082], ["Au", "4e", 0, 0, 0.1662]]}}, "values": {"formation_energy_eV_per_atom": -0.391, "energy_above_hull_meV_per_atom": 22, "cohesive_energy_eV_per_atom": 5.34, "band_gap_eV": 0.0, "states_at_fermi_level_per_eV_per_atom": 0.42, "unenhanced_sommerfeld_coefficient_mJ_per_K2_per_mol_of_atoms": 0.98, "density_g_per_cm3": 14.93, "volume_Å3_per_atom": 15.59, "magnetic_order": "none", "formation_energy_with_spin_orbit_eV_per_atom": -0.404, "band_gap_with_spin_orbit_eV": 0.0, "states_at_fermi_level_with_spin_orbit_per_eV_per_atom": 0.42, "dimensions_of_bonding": 3, "is_polar": false, "nearest_neighbours_Å": {"Pd–Pd": 2.78, "Ta–Au": 2.78, "Ta–Pd": 2.78}, "neighbours": {"Ta1": "12 Pd (4 at 2.78 and 8 at 2.79 Å) [cuboctahedron]", "Ta2": "4 Au at 2.78 Å and 8 Pd (4 at 2.82 and 4 at 2.83 Å) [cuboctahedron]", "Pd1": "4 Ta at 2.78 Å and 8 Pd at 2.79 Å [cuboctahedron]", "Pd2": "4 Pd at 2.78 Å, 4 Au at 2.82 Å and 4 Ta at 2.83 Å [cuboctahedron]", "Pd3": "6 Pd (4 at 2.78 and 2 at 2.79 Å), 4 Ta (2 at 2.79 and 2 at 2.82 Å) and 2 Au at 2.83 Å [cuboctahedron]", "Au": "4 Ta at 2.78 Å and 8 Pd (4 at 2.82 and 4 at 2.83 Å) [cuboctahedron]"}, "shortest_distances_of_other_pairs_Å": {"Ta–Ta": 3.94, "Au–Au": 3.94}, "lowest_mixture_of_other_formulas": [{"formula": "TaPd3", "space_group": "I4/mmm", "share_of_atoms": 0.556, "formation_energy_eV_per_atom": -0.481, "structure_is_from": "the Materials Project"}, {"formula": "TaPd2Au2", "space_group": "C2/m", "share_of_atoms": 0.278, "formation_energy_eV_per_atom": -0.331, "structure_is_from": "Alexandria"}, {"formula": "TaPdAu", "space_group": "Imm2", "share_of_atoms": 0.167, "formation_energy_eV_per_atom": -0.322, "structure_is_from": "Alexandria"}], "energy_above_that_mixture_meV_per_atom": 22}, "notes_on_the_results": {"notes": ["No lower state came from starting with parallel or opposed spins."]}, "run_times": {"relaxation_and_ground_state": ["The learned potential PET-MAD, first guess at the structure, which DFT may not use (12 atoms): 12 s on 4 vCPUs (Intel Xeon).", "Our DFT code, r²SCAN single point, 12 runs: from 6 s (12 atoms, 243 k-points, light settings) to 3.0 min (24 atoms, 100 k-points, spin-polarised, light settings) on 4 vCPUs, summing to 10 min.", "Our DFT code, r²SCAN relaxation (12 atoms, 200 k-points, 4 steps): 24 s on 4 vCPUs (Intel Xeon Platinum 8488C).", "Our DFT code, r²SCAN single point with band energies (12 atoms, 256 k-points, bands at 119 k-points): 23 s on 4 vCPUs (AMD EPYC 9R45).", "Our DFT code, r²SCAN single point with density of states (12 atoms, 144 k-points, 1,152-point k-mesh for the density of states): 22 s on 4 vCPUs (Intel Xeon 6975P-C).", "Our DFT code, r²SCAN+SOC single point with density of states (12 atoms, 144 k-points, 1,152-point k-mesh for the density of states): 4 s on one H100 GPU.", "Together these used 46 vCPU-minutes and 4 s of an H100."]}}